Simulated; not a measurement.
{"formula": "Sr3Fe2O5Br2", "space_group": "I4/mmm", "property": "one free layer's structure and bands, and the energy to peel it off the crystal", "method": {"name": "r²SCAN+U+rVV10 (U = 2.5 eV on Fe), with HSE06 for the gap that is marked so", "program": "dft", "known_error": "Layers with moments or a Hubbard U are all but untested against measurement, and in our tests of r²SCAN+rVV10 on others its exfoliation energies lay within the wide scatter of measurements for three crystals and 35% under the one measurement for a fourth, the gaps of 11 monolayers were on average a fifth narrower than tunnelling spectra give on a substrate (which itself narrows them), and the ionisation energies of three dichalcogenides were within 0.15 eV of the usual values on a substrate, so that with the narrow gaps their affinities came out 0.4 to 0.6 eV too large, while wide-gap BN's ionisation energy was 1.5 eV too small. Those tests were all without HSE06."}, "notes": ["The gap is called direct or indirect in the zone of the layer's magnetic cell.", "The layer's gap and levels depend on the Hubbard U, and on the program: in our tests on three such layers, two programs' gaps differed by 0.03 to 0.5 eV.", "The layer's values leave out spin–orbit coupling.", "The free layer keeps the order of spins that it has within the crystal, and no other was tried.", "The shortest contact between the crystal's layers is Br–Br.", "The layer was relaxed with about 14 Å of vacuum between its images, keeping its symmetry, and wasn't tested for distortions or unstable vibrations. Its cell is converged to about 0.3% by its stress, with any steps made between relaxations in fixed cells.", "The space group and the ground state are the bulk crystal's, as are the sizes of the errors in the later notes, though their warnings about the method hold for the layer too.", "The remaining notes are on the crystal's structure and ground state.", "In our tests on oxides, the gap in r²SCAN with a U missed measured ones by 0.5 eV on average, and was about as often too wide as too narrow.", "r²SCAN+U+rVV10 can choose the wrong magnetic order, or give one to a crystal that really has none."], "caution": "Some of these results are doubtful; see the notes after them.", "structure": {"free_layer": {"layer_group_in_its_standard_setting": "p4/mmm", "cell": {"a": 5.576, "b": 5.576, "gamma": 90.0}, "columns": ["element", "x", "y", "height_Å", "moment_within_its_sphere_μB"], "atoms": [["Sr", 0.0, 0.0, -3.703, 0.0], ["Sr", 0.5, 0.5, -3.703, 0.0], ["Sr", 0.0, 0.0, 0.0, 0.0], ["Sr", 0.5, 0.5, 0.0, 0.0], ["Sr", 0.0, 0.0, 3.703, 0.0], ["Sr", 0.5, 0.5, 3.703, 0.0], ["Fe", 0.0, 0.5, -1.875, -3.75], ["Fe", 0.5, 0.0, -1.875, 3.75], ["Fe", 0.0, 0.5, 1.875, 3.75], ["Fe", 0.5, 0.0, 1.875, -3.75], ["O", 0.25, 0.25, -2.127, 0.0], ["O", 0.25, 0.75, -2.127, 0.0], ["O", 0.75, 0.25, -2.127, 0.0], ["O", 0.75, 0.75, -2.127, 0.0], ["O", 0.0, 0.5, 0.0, 0.0], ["O", 0.5, 0.0, 0.0, 0.0], ["O", 0.25, 0.25, 2.127, 0.0], ["O", 0.25, 0.75, 2.127, 0.0], ["O", 0.75, 0.25, 2.127, 0.0], ["O", 0.75, 0.75, 2.127, 0.0], ["Br", 0.0, 0.5, -5.127, -0.01], ["Br", 0.5, 0.0, -5.127, 0.01], ["Br", 0.0, 0.5, 5.127, 0.01], ["Br", 0.5, 0.0, 5.127, -0.01]], "relaxed_in": "r²SCAN+U+rVV10 (U = 2.5 eV on Fe)"}, "bulk_crystal": {"cell": {"a": 3.956, "c": 25.349}, "sites": [["Sr", "2a", 0, 0, 0], ["Sr", "4e", 0, 0, 0.1457], ["Fe", "4e", 0, 0, 0.4261], ["O", "2b", 0, 0, 0.5], ["O", "8g", 0, 0.5, 0.0836], ["Br", "4e", 0, 0, 0.3]], "relaxed_in": "r²SCAN+U+rVV10 (U = 2.5 eV on Fe)", "starting_structure": "a measured one from the Crystallography Open Database"}}, "values": {"exfoliation_energy_meV_per_Å2": 20.1, "exfoliation_energy_meV_per_atom": 26, "layer_band_gap_eV": 2.65, "layer_gap_is_direct": null, "layer_least_direct_gap_eV": 2.67, "layer_least_direct_gap_at": "a point near X", "layer_band_gap_hse06_eV": 3.67, "layer_ionisation_energy_eV": 6.43, "layer_electron_affinity_eV": 3.79, "layer_magnetic_order": "antiferromagnetic", "layer_thickness_between_outermost_nuclei_Å": 10.25, "layer_strain_when_freed_percent": -0.3, "layer_spacing_in_the_crystal_Å": 12.67, "shortest_contact_between_layers_Å": 3.78}, "ground_state": {"method": "r²SCAN+U+rVV10", "program": "dft", "energy_above_hull_meV_per_atom": 0, "magnetic_order": "antiferromagnetic"}, "notes_on_the_results": {"notes": ["The layer's gap comes out indirect, with its valence top at X and its conduction bottom at a point 0.5 of the way from Γ to X, but by under 0.1 eV, too little for the method to settle.", "In HSE06, by the DFT code, at the same positions and without spin–orbit coupling, the layer's gap is 3.67 eV. The crystal's gap in HSE06 is 3.67 eV.", "The cell given is the layer's magnetic one, with 2 times the area of its chemical cell."]}, "run_times": {"this_property": ["r²SCAN+U+rVV10 single point, 2 runs (24 atoms, 48 k-points, spin-polarised): 13 to 20 s each on 16 vCPUs (AMD EPYC).", "r²SCAN+U+rVV10 single point, 2 runs (24 atoms, 16 k-points, spin-polarised, cell with vacuum): 38 to 39 s each on 4 vCPUs (AMD EPYC).", "r²SCAN+U+rVV10 relaxation in a fixed cell, 3 runs (24 atoms, 16 k-points, spin-polarised, cell with vacuum, 5 steps): 13 to 19 s each on 16 vCPUs (AMD EPYC), summing to 49 s.", "r²SCAN+U+rVV10 single point with band energies, 3 runs (24 atoms, 16 k-points, spin-polarised, cell with vacuum): from 26 s (bands at 14 k-points) to 35 s (bands at 27 k-points) on 16 vCPUs (AMD EPYC), summing to 88 s.", "HSE06 single point with band energies (24 atoms, 16 k-points, bands at 5 k-points, spin-polarised, cell with vacuum): 64 s on 32 vCPUs (AMD EPYC).", "HSE06 single point with band energies (24 atoms, 20 k-points, bands at 8 k-points, spin-polarised): 77 s on 16 vCPUs (AMD EPYC).", "Together these used 1.8 vCPU-hours."]}}